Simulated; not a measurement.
{"formula": "Si(CN2)2", "space_group": "Pn-3m", "property": "point defect", "of": {"defect": "interstitial H"}, "method": {"name": "r²SCAN supercell at one k-point, searched from several starting structures in PBEsol, corrected for its size, and set against HSE06's band edges, with the energies of the states that are stable or nearly so from a larger supercell of 126 atoms", "program": "VASP 6.6.1, with our DFT code for the band edges and the permittivity, and pydefect 0.10.1 for the correction", "known_error": "This sort of defect wasn't checked systematically, but donors' levels deeper than 0.1 eV were 0.4 eV from measured ones on average, and anion vacancies' 0.6 eV; formation energies were 0.5 eV off for Schottky and Frenkel pairs, nearly all in halides, and a like calculation of neutral oxygen vacancies was 0.8 eV off; those tests had no larger supercell."}, "notes": ["Charges from +1 to −1 were calculated, in a supercell of 56 atoms whose images lie 11.5 Å apart. There, at one mean-value k-point, away from Γ, VASP relaxed twelve defect structures with PBEsol, and then, with r²SCAN, the best at each charge that the defect held. A relaxation stops, often at its first step in the second functional, once it is predicted to gain under 4 meV more in the first or 8 meV in the second, and that gain is counted. One that runs out of steps may have up to 50 meV left. The size correction (after Kumagai and Oba) uses a static permittivity of 4.5.", "The remaining notes are on the crystal's structure and ground state.", "The gap in r²SCAN is typically 20 to 30% too narrow, by our tests."], "caution": "Some of these results are doubtful; see the notes after them.", "structure": {"origin_choice": 2, "cell": {"a": 6.641}, "sites": [["Si", "2a", 0.25, 0.25, 0.25], ["C", "4b", 0, 0, 0], ["N", "8e", 0.1043, 0.1043, 0.1043]], "relaxed_in": "r²SCAN", "starting_structure": "a calculated one from the Materials Project"}, "values": {"host_band_gap_eV": 5.57, "stable_charges": [1, 0, -1], "transition_levels": [{"charges": "+1/0", "above_valence_band_eV": 2.53, "below_conduction_band_eV": 3.04}, {"charges": "0/-1", "above_valence_band_eV": 2.63, "below_conduction_band_eV": 2.93}], "formation_energy_with_fermi_level_at_valence_band_top_eV": {"+1": -0.63, "0": 1.9, "-1": 4.53}, "formation_energy_with_fermi_level_in_mid_gap_eV": 1.75, "growth_for_these_energies": {"favours_the_defect": "most", "chemical_potentials_from_elements_at_0_K_eV": {"H": -0.71}, "in_equilibrium_with": ["H₂ gas at 1000 K and 1 bar"]}, "unpaired_electrons": {"+1": 0, "0": 1, "-1": 0}, "capture_of_a_carrier": {"charge_before": 0, "captures": "electron", "zero_phonon_line_eV": 2.93, "relaxation_energy_eV": 2.54, "mean_phonon_energy_meV": null, "huang_rhys_factor": null, "classical_barrier_to_nonradiative_capture_eV": null, "emission_peak_if_radiative_eV": null, "emission_width_at_300_K_eV": null}}, "ground_state": {"method": "r²SCAN", "program": "our DFT code", "energy_above_hull_meV_per_atom": 222, "magnetic_order": "none"}, "notes_on_the_results": {"notes": ["The perfect crystal gains by a distortion that a defect or a carrier set off in another calculation, so it is probably unstable at 0 K, and these numbers are for the undistorted form.", "Aligned by the mean electrostatic potential, HSE06's valence-band top lies 0.55 eV below r²SCAN's, and its conduction-band bottom 0.19 eV above r²SCAN's, whose gap is 4.82 eV with the supercell's settings. Unless it is said below, a deep level stays put while those edges move, so its depth changes by that edge's shift.", "With r²SCAN, VASP also relaxed the states that are stable or nearly so in a larger supercell, of 126 atoms whose images lie 14.9 Å apart, and corrected them likewise. That changed their energies by −0.02 eV at +1, −0.04 eV at 0 and −0.01 eV at −1. The results include those changes, while the structures, the relaxation that follows a capture and any other state's energy are the first cell's. Counting from the valence-band top, the first cell alone gave (+1/0) at 2.55 eV; (0/−1) at 2.61 eV.", "At a charge of +1, it has 1 N at 1.02 Å, and one N atom has moved 0.9 Å towards it. At a charge of 0, with one unpaired electron and 85% of the atoms' spin on one C and one N, it has 1 N at 1.03 Å, and one N atom has moved 0.7 Å towards it. At a charge of −1, it has 1 C at 1.12 Å.", "At a charge of 0 the defect can capture an electron from the conduction-band bottom, which frees 2.93 eV. The atoms then rearrange, by 4.5 amu^½ Å in mass-weighted distance, and give 2.54 eV to phonons, so the emission peaks at 0.39 eV. Of that relaxation, 0.26 eV is the correction for the cell's size, mostly for the ions' polarisation beyond it. The motion and its forces are only those within the cell. An atom moves by 1.5 Å or more, so that distance is too long if a like site lies nearer. By the forces that set off that motion, the phonons' mean energy is 70 meV, and so the Huang–Rhys factor is 36. That makes the band 1.00 eV wide at half its height in the cold, and 1.06 eV at 300 K. The two states' parabolas cross 0.01 eV up, which is the classical barrier to capture without light. Any error in HSE06's gap passes into these energies. One pair of parabolas doesn't describe so long a move, so the phonons' energy, the Huang–Rhys factor and the barrier can't be trusted. By these energies so much of what the capture frees goes to phonons that it would hardly give light, so its peak and width are only for information. The electron is taken from its band's edge, though by this method it first traps itself in this crystal, by 1.39 eV, which would lower the zero-phonon line by as much. In our tests in GaN, this method's emission peaks were 0.15 to 0.9 eV too low.", "At a charge of +1 at least one starting structure didn't settle, or rearranged the whole cell, and is left out.", "H₂ is taken as no richer than at 1000 K and 1 bar, and all else is at 0 K. With the Fermi level less than 0.63 eV above the valence-band top, or less than 1.04 eV below the conduction-band bottom, its energy is below zero, so it would form until it had pushed the Fermi level back.", "The charge 0 is stable by only 0.05 eV, which is within this method's error, so it may not be stable at all. Only its likeliest places were calculated, so a lower one may have been missed. Only the nearest neighbours are listed, so longer bonds may be left out. HSE06 often makes so wide a gap too narrow, by a few tenths of an eV or, in the widest, by over 2 eV, so levels may lie further from one edge or both than is given, and one just inside the true gap may be missed. The edges' error also passes into the formation energies of charged states, and of those with a shallow or localised carrier."]}, "run_times": {"this_property": ["Our DFT code, r²SCAN single point (14 atoms, 32 k-points): 8 s on 4 vCPUs (Intel Xeon Platinum 8375C).", "Our DFT code, HSE06 single point with band energies (14 atoms, 3×3×3 k-mesh, bands at 5 k-points): 19 s on 16 vCPUs (AMD EPYC).", "Our DFT code, r²SCAN single point with band energies (14 atoms, 54 k-points, bands at 4 k-points): 4 s on 4 vCPUs (Intel Xeon 6975P-C).", "Our DFT code, r²SCAN DFPT Γ-point phonons, permittivity and Born charges with their ground state (14 atoms, 32 k-points, further k-points of its own for the field's response): 32 s on 4 vCPUs (Intel Xeon 6975P-C).", "pydefect, finite-size charge corrections, 17 runs: 2 to 3 s each on 4 vCPUs, summing to 36 s.", "Its runs, timed or not, include those on the perfect crystal, and any on an element, but not those behind its hull of competing phases."]}}